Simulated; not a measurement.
{"formula": "Y5AlSe4", "space_group": "I4/m", "property": "band gap", "method": {"name": "HSE06, without phonons or spin–orbit coupling", "program": "dft", "known_error": "In our tests HSE06 closed several narrow gaps, of up to 0.3 eV, and an optical one of 0.75 eV. A zero can also be false where the real crystal has a lower symmetry."}, "notes": ["The calculation keeps the crystal's symmetry, so it could miss a gap that needs orbitals or charges to order, or atoms to pair."], "values": {"band_gap_eV": 0.0}, "structure": {"cell": {"a": 9.237, "c": 5.807}, "sites": [["Y", "2a", 0, 0, 0], ["Y", "8h", 0.2044, 0.4021, 0], ["Al", "2b", 0, 0, 0.5], ["Se", "8h", 0.0983, 0.6973, 0]], "relaxed_in": "r²SCAN", "starting_structure": "a calculated one from the Alexandria database"}, "ground_state": {"method": "r²SCAN", "program": "dft", "energy_above_hull_meV_per_atom": 3, "band_gap_eV": 0.0, "magnetic_order": "none"}, "run_times": {"this_property": ["HSE06 single point with band energies (10 atoms, 81 k-points, bands at 5 k-points): 2.3 min on 16 vCPUs (AMD EPYC)."]}}